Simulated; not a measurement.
{"formula": "Ag2In2GeS6", "space_group": "Cc", "property": "band gap under pressure", "method": {"name": "r²SCAN, from cells of slightly less and more volume with the shape and atoms relaxed, at 0 K", "program": "dft", "known_error": "In our tests of r²SCAN on nine mostly stiff crystals without moments, the gap's dE/d ln V was on average 1.0 eV from the measured one and its dE/dP 7 meV per GPa, though a soft crystal's error per GPa can be many times that."}, "notes": ["The remaining notes are on the crystal's structure and ground state.", "r²SCAN puts Cu's and Ag's filled d levels too high, so such a compound's gap is typically 0.6 to 1.1 eV too narrow, and can close."], "caution": "Some of these results are doubtful; see the notes after them.", "values": {"gap_slope_with_pressure_meV_per_GPa": -26.6, "gap_slope_with_log_volume_eV": 0.97, "least_direct_gap_slope_with_log_volume_eV": 0.97, "hydrostatic_bulk_modulus_GPa": 36.5}, "structure": {"cell": {"a": 12.338, "b": 7.255, "c": 12.313, "beta": 109.51}, "sites": [["Ag", "4a", 0, 0.0888, 0], ["Ag", "4a", 0.1991, 0.2845, 0.6499], ["In", "4a", 0.0192, 0.4062, 0.3017], ["In", "4a", 0.3398, 0.0652, 0.9984], ["Ge", "4a", 0.2724, 0.235, 0.2431], ["S", "4a", 0.0085, 0.2613, 0.4812], ["S", "4a", 0.1985, 0.0065, 0.8007], ["S", "4a", 0.2005, 0.2579, 0.0542], ["S", "4a", 0.2207, 0.4841, 0.3175], ["S", "4a", 0.3929, 0.2243, 0.6142], ["S", "4a", 0.4608, 0.2405, 0.2961]], "relaxed_in": "r²SCAN", "starting_structure": "a calculated one from the Materials Project"}, "ground_state": {"method": "r²SCAN", "program": "dft", "energy_above_hull_meV_per_atom": 0, "band_gap_eV": 1.38, "magnetic_order": "none"}, "notes_on_the_results": {"notes": ["With 2% less and more volume (steps of 0.02 in ln V), and the shape and atoms relaxed, the pressure changes by +0.77 and −0.70 GPa, which is a bulk modulus of 36.5 GPa. Each 1% of volume changes a by 0.28%, b by 0.38% and c by 0.30%, and the angles too.", "The r²SCAN gap changes by −19 meV when squeezed and by +20 meV when stretched, so dE/d ln V is 0.97 eV and dE/dP is −26.6 meV per GPa.", "The gap stays direct, so the least direct gap has nearly the same slope.", "A slope of under 1 eV in the volume is within the method's error, so even its sign is unsure.", "The remaining notes are on the crystal's structure and ground state.", "Learned potentials relaxed some other structures of this formula and put them higher, and DFT didn't calculate them, so one may still be lower."]}, "run_times": {"this_property": ["r²SCAN relaxation in a fixed cell, 7 runs (22 atoms, 75 k-points): from 41 s (3 steps) to 2.1 min (6 steps) on 16 vCPUs, summing to 9.3 min.", "r²SCAN single point with band energies, 3 runs (22 atoms, 24 k-points, bands at 14 k-points): 10 to 14 s each on 16 vCPUs (AMD EPYC), summing to 35 s.", "Together these used 2.6 vCPU-hours."]}}